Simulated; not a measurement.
{"formula": "Zr", "space_group": "P6_3/mmc", "property": "relaxed structure and ground state", "method": {"name": "BLYP", "program": "dft", "in_general": "The crystal is relaxed with density functional theory in a plane-wave PAW code, using BLYP, a GGA functional, with spin. DFT starts from a learned potential's guess (PET-MAD or PET-OMat) where that lies near the starting structure, and from the starting structure too where the guess goes far. A few collinear magnetic orders are tried wherever a moment survives, and the relaxation keeps the starting symmetry unless such an order lowers it. All this is at 0 K, for perfectly ordered crystals, without zero-point energy, spin–orbit coupling, a Hubbard U or long-range dispersion forces."}, "values": {"volume_Å3_per_atom": 24.17, "density_g_per_cm3": 6.27, "formation_energy_eV_per_atom": 0.0, "band_gap_eV": 0.0, "magnetic_order": "none"}, "structure": {"cell": {"a": 3.267, "c": 5.23}, "sites": [["Zr", "2c", "1/3", "2/3", 0.25]], "relaxed_in": "BLYP", "starting_structure": "a measured one from the Crystallography Open Database", "before_relaxation": {"space_group": "P6_3/mmc", "cell": {"a": 3.232, "c": 5.147}, "sites": [["Zr", "2c", "1/3", "2/3", 0.25]]}}, "measured": ["Measured at an unlisted temperature: a = 3.232 Å and c = 5.147 Å (Wyckoff, Crystal Structures, volume 1, 1963; COD 9008523). The relaxed volume is 3.8% larger."], "notes_on_the_results": {"notes": ["Relaxed Zr: space group P6_3/mmc, 2 atoms in the primitive cell, 24.17 Å³ per atom, 6.27 g/cm³", "Neighbours: Zr has 12 Zr (6 at 3.22 and 6 at 3.27 Å) [anticuboctahedron].", "Formation energy: 0.000 eV per atom, from hcp Zr (space group P6_3/mmc).", "Magnetism: no moments. No lower state came from starting with parallel or opposed spins.", "Band gap (BLYP): none, so it is a metal. The density of states at the Fermi level, averaged over about 0.1 eV, is 1.02 per eV per atom."]}, "run_times": {"this_calculation": ["BLYP single point, 7 runs: from 2 s (2 atoms, 245 k-points, spin-polarised) to 9 s (4 atoms, 784 k-points, spin-polarised, light settings) on 4 vCPUs (AMD EPYC), summing to 30 s.", "BLYP relaxation, 2 runs (2 atoms): 4 s (2,250 k-points, 4 steps) and 14 s (5,200 k-points, 5 steps) on 4 vCPUs (AMD EPYC).", "BLYP single point with band energies (2 atoms, 1,152 k-points, bands at 326 k-points): 3 s on 4 vCPUs (AMD EPYC).", "Together these used 3.4 vCPU-minutes."]}}